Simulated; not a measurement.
{"formula": "NaLi2In6", "space_group": "Immm", "property": "relaxed structure and formation energy", "method": {"name": "r²SCAN", "program": "dft", "known_error": "On alloys and other crystals with few anions or none in our tests, it missed measured formation enthalpies by 0.05 eV per atom and volumes by 1.5% on average. Its competing phases and elements may have used any of our builds. Put on one zero, their energies agreed within 0.13 meV per atom in nine of ten, but about one magnetic run in fifty ended in another state."}, "notes": ["A learned potential took the relaxation's first steps, and DFT finished it. No distortion of lower symmetry was looked for, except any that an order of spins or orbitals brings, so the crystal may be unstable against one.", "The hull is built from a list of measured and predicted phases of these elements, in the same method. Most of those were relaxed by a learned potential and then loosely by DFT, which in a few left the potential's cell as it was.", "The states at the Fermi level are averaged over about 0.1 eV.", "A label such as In1 counts that element's sites, in the structure's order.", "The formation energy is relative to bcc Na, bcc Li and tetragonal In.", "Our list of phases has no other structure of this formula, so none was compared."], "structure": {"cell": {"a": 3.592, "b": 8.392, "c": 14.338}, "sites": [["Na", "2a", 0, 0, 0], ["Li", "4j", 0.5, 0, 0.3616], ["In", "4h", 0, 0.1702, 0.5], ["In", "8l", 0, 0.3261, 0.321]], "relaxed_in": "r²SCAN", "before_relaxation": {"source": "a calculated one from the Alexandria database", "space_group": "Immm", "cell": {"a": 3.589, "b": 8.445, "c": 14.617}, "sites": [["Na", "2a", 0, 0, 0], ["Li", "4j", 0.5, 0, 0.3608], ["In", "4h", 0, 0.171, 0.5], ["In", "8l", 0, 0.3255, 0.3214]]}}, "values": {"formation_energy_eV_per_atom": -0.25, "energy_above_hull_meV_per_atom": 19, "cohesive_energy_eV_per_atom": 2.32, "band_gap_eV": 0.0, "states_at_fermi_level_per_eV_per_atom": 0.25, "unenhanced_sommerfeld_coefficient_mJ_per_K2_per_mol_of_atoms": 0.58, "density_g_per_cm3": 5.58, "volume_Å3_per_atom": 24.01, "magnetic_order": "none", "dimensions_of_bonding": 3, "is_polar": false, "nearest_neighbours_Å": {"In–In": 2.86, "Li–In": 3.0, "Na–In": 3.3}, "neighbours": {"Na": "12 In (4 at 3.30 and 8 at 3.46 Å) and 2 Na at 3.59 Å", "Li": "10 In (2 at 3.00, 4 at 3.03 and 4 at 3.32 Å)", "In1": "5 In (1 at 2.86, 2 at 2.88 and 2 at 3.59 Å), 4 Li at 3.03 Å and 2 Na at 3.30 Å", "In2": "6 In (4 at 2.88 to 3.00 and 2 at 3.59 Å), 3 Li (1 at 3.00 and 2 at 3.32 Å) and 2 Na at 3.46 Å"}, "shortest_distances_of_other_pairs_Å": {"Li–Li": 3.59}, "lowest_mixture_of_other_formulas": [{"formula": "Li5In6", "space_group": "P-1", "share_of_atoms": 0.489, "formation_energy_eV_per_atom": -0.364, "structure_is_from": "our own calculations"}, {"formula": "NaIn4", "space_group": "C2/m", "share_of_atoms": 0.422, "formation_energy_eV_per_atom": -0.167, "structure_is_by_analogy": true}, {"formula": "Na3In7", "space_group": "R-3m", "share_of_atoms": 0.089, "formation_energy_eV_per_atom": -0.223, "structure_is_by_analogy": true}], "energy_above_that_mixture_meV_per_atom": 19}, "notes_on_the_results": {"notes": ["The relaxed crystal is itself among the listed phases, one from Alexandria.", "No moments survive from a start with parallel spins."]}, "run_times": {"relaxation_and_ground_state": ["The learned potential PET-MAD, first guess at the structure, which DFT may not use (9 atoms): 12 s on 4 vCPUs (AMD EPYC).", "r²SCAN single point, 4 runs (9 atoms): from 5 s (40 k-points, spin-polarised) to 36 s (192 k-points, spin-polarised, light settings) on 4 vCPUs, summing to 61 s.", "r²SCAN relaxation, 2 runs (9 atoms): 24 s (225 k-points, 7 steps) and 28 s (480 k-points, 5 steps) on 4 vCPUs (Intel Xeon).", "r²SCAN single point with band energies (9 atoms, 225 k-points, bands at 205 k-points): 27 s on 4 vCPUs (Intel Xeon 6975P-C).", "Together these used 10 vCPU-minutes."]}}